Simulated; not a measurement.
{"formula": "In3SbSe6", "space_group": "P2_1/m", "property": "relaxed structure and formation energy", "method": {"name": "r²SCAN+rVV10", "program": "dft", "known_error": "On layered crystals in our tests, it missed measured formation enthalpies by 0.08 eV per atom and volumes by 1.9% on average. Its competing phases and elements may have used any of our builds. Put on one zero, their energies agreed within 0.13 meV per atom in nine of ten, but about one magnetic run in fifty ended in another state."}, "notes": ["A learned potential took the relaxation's first steps, and DFT finished it. No distortion of lower symmetry was looked for, except any that an order of spins or orbitals brings, so the crystal may be unstable against one.", "The values with spin–orbit coupling rest on a further run, with no atom moved. All the others leave it out.", "The hull is built from a list of measured and predicted phases of these elements, in the same method. Most of those were relaxed by a learned potential and then loosely by DFT, which in a few left the potential's cell as it was.", "A label such as In1 counts that element's sites, in the structure's order.", "The formation energy is relative to fcc In, rhombohedral Sb and trigonal Se.", "Our list of phases has no other structure of this formula, so none was compared.", "Without spin–orbit coupling, a narrow gap in r²SCAN+rVV10 of a compound of Sb, Te, Hg or Tl can be too wide as well as too narrow."], "caution": "Some of these results are doubtful; see the notes after them.", "structure": {"cell": {"a": 11.58, "b": 3.947, "c": 12.878, "beta": 118.8}, "sites": [["In", "2e", 0.0666, 0.25, 0.3834], ["In", "2e", 0.2673, 0.25, 0.0463], ["In", "2e", 0.6424, 0.25, 0.6897], ["Sb", "2e", 0.2742, 0.25, 0.763], ["Se", "2e", 0.0497, 0.25, 0.7762], ["Se", "2e", 0.3163, 0.25, 0.4353], ["Se", "2e", 0.4863, 0.25, 0.2578], ["Se", "2e", 0.6419, 0.25, 0.0564], ["Se", "2e", 0.8538, 0.25, 0.9033], ["Se", "2e", 0.8538, 0.25, 0.4183]], "relaxed_in": "r²SCAN+rVV10", "before_relaxation": {"source": "a calculated one from the Alexandria database", "space_group": "P2_1/m", "cell": {"a": 11.809, "b": 3.984, "c": 13.274, "beta": 114.89}, "sites": [["In", "2e", 0.0471, 0.25, 0.3378], ["In", "2e", 0.2951, 0.25, 0.0561], ["In", "2e", 0.6567, 0.25, 0.6986], ["Sb", "2e", 0.258, 0.25, 0.7574], ["Se", "2e", 0.0574, 0.25, 0.8063], ["Se", "2e", 0.2891, 0.25, 0.4223], ["Se", "2e", 0.4851, 0.25, 0.2646], ["Se", "2e", 0.6397, 0.25, 0.062], ["Se", "2e", 0.8394, 0.25, 0.9011], ["Se", "2e", 0.8653, 0.25, 0.405]]}}, "values": {"formation_energy_eV_per_atom": -0.533, "energy_above_hull_meV_per_atom": 50, "cohesive_energy_eV_per_atom": 3.23, "band_gap_eV": 0.78, "gap_is_direct": false, "least_direct_gap_eV": 1.01, "density_g_per_cm3": 6.05, "volume_Å3_per_atom": 25.79, "magnetic_order": "none", "formation_energy_with_spin_orbit_eV_per_atom": -0.53, "band_gap_with_spin_orbit_eV": 0.76, "least_direct_gap_with_spin_orbit_eV": 0.99, "dimensions_of_bonding": 2, "is_polar": false, "nearest_neighbours_Å": {"In–Se": 2.64, "Sb–Se": 2.69}, "neighbours": {"In1 and In2": "6 Se at 2.64 to 3.16 Å", "In3": "5 Se (1 at 2.66, 2 at 2.73 and 2 at 2.75 Å) [InSe₅ square pyramid]", "Sb": "5 Se (1 at 2.69, 2 at 2.84 and 2 at 2.87 Å)", "Se1": "1 Sb at 2.69 Å and 3 In (2 at 2.70 and 1 at 3.16 Å)", "Se2": "3 In (1 at 2.64 and 2 at 2.73 Å)", "Se3": "3 In (1 at 2.68 and 2 at 2.75 Å)", "Se4": "2 Sb at 2.84 Å and 2 In at 2.84 Å", "Se5": "3 In (1 at 2.66 and 2 at 2.68 Å)", "Se6": "3 In (1 at 2.71 and 2 at 3.00 Å) and 2 Sb at 2.87 Å"}, "shortest_distances_of_other_pairs_Å": {"In–In": 3.62, "In–Sb": 3.69, "Sb–Sb": 3.95}, "lowest_mixture_of_other_formulas": [{"formula": "InSbSe3", "space_group": "Pnma", "share_of_atoms": 0.5, "formation_energy_eV_per_atom": -0.492, "structure_is_from": "the Materials Project"}, {"formula": "In2Se3", "space_group": "I4_1/amd", "share_of_atoms": 0.5, "formation_energy_eV_per_atom": -0.674, "structure_is_by_analogy": true}], "energy_above_that_mixture_meV_per_atom": 50}, "notes_on_the_results": {"notes": ["The crystal's relaxation moved far from the starting structure.", "Through its 6 Se, In1 shares edges with 4 In and 3 Sb, and corners with 4 In (In–Se–In 109 to 133°) and 2 Sb. Through its 6 Se, In2 shares a face with 1 Sb, edges with 4 In, and corners with 2 In (In–Se–In 133°) and 2 Sb. Through its 5 Se, In3 shares edges with 4 In, and corners with 2 In (In–Se–In 109°). Through its 5 Se, Sb shares a face with 1 In, edges with 3 In and 2 Sb, and corners with 4 In.", "The strongest bonds, judged by their lengths, form layers, and the shortest contact between those is Se–Se at 3.49 Å.", "No moments survive from a start with parallel spins.", "The band gap is indirect, from a point near k = (0.1, 0.19, −0.13) to a point near k = (0, 0.46, 0.5). The least direct gap lies at a point near k = (0, 0.19, 0). Here k is in the reciprocal axes of the conventional cell."]}, "run_times": {"relaxation_and_ground_state": ["The learned potential PET-MAD, first guess at the structure, which DFT may not use (20 atoms): 11 s on 4 vCPUs (Intel Xeon).", "r²SCAN+rVV10 single point (20 atoms, 18 k-points, spin-polarised): 12 s on 16 vCPUs (AMD EPYC).", "r²SCAN+rVV10 single point (20 atoms, 32 k-points): 18 s on 4 vCPUs (AMD EPYC).", "r²SCAN+rVV10 relaxation, 3 runs (20 atoms): from 17 s (84 k-points, 2 steps) to 36 s (40 k-points, 8 steps) on 16 vCPUs (AMD EPYC), summing to 76 s.", "r²SCAN+rVV10 single point with band energies, 4 runs (20 atoms, 48 k-points): from 21 s (bands at 56 k-points) to 46 s (bands at 15 k-points) on 16 vCPUs, summing to 2.1 min.", "r²SCAN+rVV10+SOC single point with band energies (20 atoms, 32 k-points, bands at 16 k-points): 43 s on 16 vCPUs (AMD EPYC).", "Together these used 70 vCPU-minutes."]}}